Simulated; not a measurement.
{"molecule": "CN", "what": "The cross section and rate for the ionisation of cyano radical by electrons, with its polarisability, in the gas", "formula": "CN", "smiles": "[C]#N", "about": "Each species is calculated as one molecule in vacuum, in its lowest form found. Molecules are chosen to fill series, and some have never been made.", "series": ["The ions of CNHₙ, in the gas", "The ions of diatomic nitrides, in the gas"], "method": {"structure": "The lowest form found of the neutral, a doublet, from starts that the learned potential OrbMol-v2 proposed. It was relaxed in ωB97X-D3(BJ), in PySCF.", "cross_section": "The binary-encounter-Bethe (BEB) model of Kim and Rudd (Phys. Rev. A 50, 3954), a formula with no fitted constant, on the binding and kinetic energies of Hartree–Fock orbitals from PySCF 2.15.1. Those are in def2-TZVP. The level with the largest share (97%) of the orbital that ωB97X-D3(BJ)'s ion lacks is moved to ωB97M-V's vertical ionisation energy, as is any that lies above that, and the others keep Hartree–Fock's energies, which are often too deep. The rates depend strongly on those levels, so they're rougher than the peak. It's the total over all the ions that a collision gives, but leaves out excitation followed by autoionisation. Orbitals of like energies are listed together.", "on_G₀W₀'s_levels": "The same sum, on ωB97X-D3(BJ)'s orbitals in that basis, with their binding energies from PySCF's G₀W₀ (density-fitted, by analytic continuation), and with no level moved. Each estimates a band of the photoelectron spectrum, without spin–orbit coupling, though beyond about 20 eV a real band often breaks up into satellites. Levels that DFT puts deeper than 40 eV only keep DFT's energies, and are marked so. A level's make-up is Löwdin's, in the free atoms' orbitals. Each spin has levels of its own, which only roughly stand for the ion's multiplets.", "dipole_and_polarisability": "ωB97M-V without its VV10 term, in PySCF, with all electrons in x2c-TZVPPall and diffuse functions. The polarisability is the electronic part alone, from the dipole in small static fields."}, "checks_against_measurements": ["On 13 measured peak cross sections of main-group molecules (etchants, CO2 and halides of Si, Ga, Ge and Sn), BEB on Hartree–Fock's levels is off by a mean of 1.54 Å² (20.6%), and it misses the limits that were set beforehand (20% in values, 50% in their differences, and 85% of those with the right sign). Its mean signed error is -9.8%, and its largest is 3.71 Å². Its differences between related molecules are 38% off, and 10 of the 11 that are clearly not zero have the right sign. On those 13, BEB on G₀W₀'s levels is off by 22.7%, and misses the limits too. On 7 more (alcohols, oxides of nitrogen and C2H2), which are too few to judge, the two are off by 12.5% and 20.6%, or 16.1% and 19.5% with a rough value for SiMe4.", "The rates, and the cross sections away from the peak, aren't checked.", "On 240 measured photoelectron bands up to 20 eV, of 50 small closed-shell molecules with no metal (matched in order), G₀W₀ is off by a mean of 0.24 eV (1.6%) and at most 1.0 eV, which passes the limit of 3% that was set beforehand. On 58 measured first bands of closed shells, many with heavy atoms, G₀W₀ is off by a mean of 0.15 eV (1.3%) and at most 0.5 eV, which passes the limit of 3% that was set beforehand. Radicals' aren't checked.", "On 16 measured polarisabilities (of hydrides, halides, three metallocenes and OsO4), ωB97M-V is off by a mean of 0.31 Å³ (3.6%), which passes the limit of 6% that was set beforehand, as do its trends. It had no case like this one, so this counts as unchecked."], "vertical_ionisation_energy_eV": {"ωB97M-V": 14.06, "PBE0-D3(BJ)": 14.12, "r²SCAN-D4": 14.15, "B2GP-PLYP-D3(BJ)": 14.24, "CCSD(T)": 14.31}, "Hartree–Fock_orbitals_[binding_eV,kinetic_eV,electrons]": [[14.2, 35.0, 2], [14.7, 42.0, 2, "moved to the ionisation energy"], [15.5, 51.5, 1], [16.9, 56.4, 1], [20.1, 47.7, 1], [34.1, 61.4, 2], [308.2, 435.9, 2], [424.9, 602.1, 2]], "BEB_cross_section_Å²": {"15 eV": 0.0876, "20 eV": 0.724, "30 eV": 1.77, "50 eV": 2.71, "70 eV": 3.0, "100 eV": 3.02, "200 eV": 2.51, "500 eV": 1.53, "1000 eV": 0.939}, "its_peak": {"eV": 86, "Å²": 3.04}, "BEB_rate_coefficient_for_Maxwellian_electrons_m³_per_s": {"kT = 2 eV": {"value": 1.7e-17, "with_the_methods'_highest_and_lowest_ionisation_energies": [1.5e-17, 1.7e-17]}, "kT = 3 eV": {"value": 2.5e-16, "with_the_methods'_highest_and_lowest_ionisation_energies": [2.3e-16, 2.5e-16]}, "kT = 5 eV": {"value": 2.4e-15, "with_the_methods'_highest_and_lowest_ionisation_energies": [2.3e-15, 2.4e-15]}, "kT = 10 eV": {"value": 1.7e-14, "with_the_methods'_highest_and_lowest_ionisation_energies": [1.6e-14, 1.7e-14]}}, "on_G₀W₀'s_levels": {"G₀W₀_levels_[binding_eV,kinetic_eV,electrons,make-up]": [[14.2, 40.2, 2, "58% N 2p, 38% C 2p"], [14.6, 39.7, 2, "52% N 2p, 43% C 2p"], [14.7, 49.4, 1, "46% N 2p, 21% C 2p"], [15.4, 55.8, 1, "49% N 2p, 27% N 2s"], [17.4, 51.7, 1, "36% C 2s, 25% C 2p"], [29.3, 62.4, 1, "48% N 2s, 25% C 2s"], [30.0, 63.5, 1, "46% N 2s, 26% C 2s"], [282.6, 435.4, 2, "99% C 1s", "DFT's"], [393.9, 601.4, 2, "100% N 1s", "DFT's"]], "BEB_cross_section_Å²": {"15 eV": 0.0633, "20 eV": 0.763, "30 eV": 1.84, "50 eV": 2.84, "70 eV": 3.14, "100 eV": 3.16, "200 eV": 2.62, "500 eV": 1.59, "1000 eV": 0.981}, "its_peak": {"eV": 86, "Å²": 3.18}, "BEB_rate_coefficient_for_Maxwellian_electrons_m³_per_s": {"kT = 2 eV": 1.7e-17, "kT = 3 eV": 2.5e-16, "kT = 5 eV": 2.5e-15, "kT = 10 eV": 1.7e-14}, "agreement": "Its first level, at 14.24 eV, is 1% above ωB97M-V's vertical ionisation energy. Its peak is 5% above that on Hartree–Fock's levels, and its rate at kT = 3 eV is 1% above theirs."}, "in_ωB97M-V": {"dipole_moment_D": 1.55, "mean_polarisability_Å³": 3.26}, "atoms_in_ωB97X-D3(BJ)_Å": "C 0.000 0.000 0.000; N -1.136 -0.233 0.057", "run_times": ["ωB97X-D3(BJ) relaxations of a neutral species, with its vibrations, and its single points in four functionals and with spin–orbit coupling, and its ions at that structure, its Hartree–Fock orbitals and its dipole in small fields, in PySCF (2 atoms): 64 s on 4 vCPUs (AMD EPYC).", "ωB97X-D3(BJ) single points of a neutral and its cation, with the neutral's Hartree–Fock orbitals and G0W0 levels, in PySCF (2 atoms): 8 s on 4 vCPUs (AMD EPYC)."]}